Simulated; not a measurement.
{"material": "amorphous Sb₂₉Ge₂₇Te₃₆Se₈", "family": "selector and phase-change alloys", "design": {"base": "Te", "second": "Se", "second_percent": 8, "third": "Ge", "third_percent": 27, "fourth": "Sb", "fourth_percent": 29}, "nominal_atomic_percent": {"Ge": 27.0, "Sb": 29.0, "Se": 8.0, "Te": 36.0}, "method": "One cell of this glass, which learned potentials quenched from the melt and DFT then relaxed. One cell's values scatter about the glass's. The melts were cooled under a load, which was chosen to bring six trial glasses near their measured densities. So fast a quench leaves more disorder than a real glass has, and the composition may really crystallise or unmix. VASP then calculated the cells in r²SCAN+rVV10 at one k-point, without spin. A cell counts as relaxed if no force is over 0.15 eV/Å. A learned potential proposes how the ions follow a strain or a field, and directions in which it slides are pinned. That can leave one cell's modulus a fifth too high. The moduli are Voigt's averages, an upper bound. Neighbours are counted within 0.4 Å of the sum of their covalent radii but not across four-membered rings, and their means are over the atoms. The mean bond length averages each kind of bond's median. The formation energy is from the elements' crystals and molecules, whose runs had their own cutoff and k-meshes, with no correction. The electrons' responses are plain r²SCAN's. The spectrum is of independent electrons on a finer mesh, with the empty bands raised by HSE06's shift. Tauc's line is fitted where α is 100,000 to 400,000 per cm. The index is at 1550 nm, from that spectrum alone. The index leaves out the defects' absorption, below the Tauc gap or under 0.25 eV in r²SCAN. A nearly gapless cell's index can be a fifth from the others'.", "check_against_measurements": {"summary": "Against measurements on chalcogenide films and glasses, this method's mean error, and its root-mean-square error in a change, were: density 3% low and 4% (32 cases, and 1 with no value); Young's modulus 14% low and 20% (32 cases); index 7% high and 11% (18 cases); dielectric constant κ 4% high and 24% (8 cases, and 2 with no value); Tauc gap 22% low and 29% (27 cases). Over amorphous materials of all sorts, they were 1% high and 2% for 50 bond lengths, and 1% high and 13% for 53 coordination numbers. Between like materials the Tauc gap did no better than predicting no change. There were too few cases to judge dielectric constant κ. No formation energy or thermal conductivity was compared.", "properties": {"density": {"bar": "met", "least_change_taken_as_resolved": "10%"}, "Young's modulus": {"bar": "missed, with an error in a change of 20%, against a bar of 13% and 44% for predicting no change", "least_change_taken_as_resolved": "22%"}, "refractive index": {"bar": "missed, with an error in a change of 11%, against a bar of 3.5% and 22% for predicting no change", "least_change_taken_as_resolved": "13%"}, "mean bond length": {"bar": "missed, with an error in a change of 2.7% among films, against a bar of 2% and 22% for predicting no change", "least_change_taken_as_resolved": "4%"}, "mean coordination number": {"bar": "missed, with an error in a change of 13% (15% among films), against a bar of 10% and 69% for predicting no change", "least_change_taken_as_resolved": "17%"}}, "failed": {"Tauc gap, between like materials": "an error in a change of 29%, against a bar of 9% and 24% for predicting no change"}}, "atoms_in_the_cell": {"Ge": 26, "Sb": 28, "Se": 8, "Te": 35}, "density_g_per_cm3": 5.637, "youngs_modulus_gpa": 26.145, "mean_coordination": 2.928, "mean_bond_length_angstrom": 2.757, "formation_energy_ev_per_atom": 0.041, "refractive_index": 4.92, "tauc_gap_ev": 0.51, "bulk_modulus_gpa": 21.915, "shear_modulus_gpa": 10.047, "hse06_gap_between_levels_at_gamma_ev": 0.373, "failures": ["It gave no response to a field. Its gap in r²SCAN is under 0.25 eV, which is too narrow for a finite field."], "structure_from_the_learned_potential": {"cubic_cell_side_angstrom": 14.459, "positions_angstrom": {"Ge": [[3.676, 7.007, 14.302], [2.212, 2.574, 3.092], [4.18, 11.674, 8.389], [3.57, 7.863, 2.243], [13.715, 8.289, 1.083], [13.409, 10.938, 0.943], [11.403, 4.985, 8.192], [9.283, 2.822, 12.925], [6.454, 0.901, 0.905], [2.866, 14.374, 5.781], [7.159, 5.433, 9.895], [7.75, 4.575, 2.45], [5.529, 9.206, 5.453], [0.761, 7.269, 12.028], [8.34, 3.335, 10.718], [7.416, 13.077, 3.969], [1.442, 4.837, 12.225], [7.319, 9.969, 1.08], [0.411, 5.936, 1.534], [6.234, 5.324, 4.494], [9.89, 0.472, 13.334], [13.406, 4.253, 2.722], [6.811, 8.011, 11.891], [0.508, 12.462, 7.819], [5.612, 7.571, 3.597], [6.483, 12.39, 9.0]], "Sb": [[13.961, 1.795, 5.682], [12.119, 10.652, 10.044], [0.225, 9.04, 4.011], [10.598, 9.756, 2.958], [13.707, 13.798, 12.804], [6.497, 1.404, 10.987], [10.256, 4.925, 4.787], [4.942, 1.471, 8.624], [7.049, 12.794, 11.627], [12.844, 2.22, 11.037], [4.262, 12.041, 12.28], [7.096, 3.355, 14.394], [2.782, 4.458, 9.046], [10.248, 9.126, 5.745], [9.706, 9.517, 14.161], [4.39, 5.464, 6.778], [7.81, 10.682, 5.544], [2.429, 10.277, 2.616], [4.69, 2.838, 12.684], [9.176, 2.462, 5.871], [3.66, 11.131, 5.123], [8.592, 6.8, 6.183], [1.159, 8.535, 9.653], [11.638, 4.018, 13.398], [8.147, 13.362, 0.253], [10.575, 6.368, 12.096], [11.27, 14.248, 8.067], [5.86, 1.189, 3.514]], "Se": [[11.692, 7.532, 2.271], [2.115, 4.819, 0.194], [1.901, 8.615, 13.643], [9.394, 13.073, 2.555], [8.321, 6.67, 13.461], [14.138, 1.932, 2.915], [7.649, 8.011, 2.427], [0.449, 13.732, 5.41]], "Te": [[12.074, 0.812, 0.226], [3.277, 13.711, 9.918], [12.886, 11.432, 3.512], [11.013, 4.23, 1.692], [5.748, 11.668, 2.415], [10.241, 13.697, 11.063], [3.11, 14.435, 3.091], [5.404, 7.932, 7.746], [2.4, 2.697, 5.839], [4.927, 3.93, 2.611], [12.785, 8.133, 12.936], [10.156, 2.675, 8.91], [13.176, 4.912, 10.234], [11.334, 11.805, 14.033], [0.869, 1.695, 12.312], [13.04, 5.023, 5.246], [1.255, 6.312, 7.641], [5.402, 9.418, 13.847], [0.855, 12.634, 0.344], [13.839, 0.786, 8.709], [4.217, 9.911, 10.397], [6.708, 3.948, 7.655], [1.44, 10.013, 6.561], [3.754, 5.968, 11.222], [1.906, 6.348, 3.687], [12.368, 11.687, 7.352], [8.562, 10.105, 11.615], [8.408, 10.807, 8.269], [8.649, 2.102, 3.019], [11.226, 0.52, 5.242], [0.277, 11.298, 10.729], [4.168, 0.447, 14.116], [9.418, 6.725, 8.967], [12.912, 8.221, 8.775], [7.007, 14.426, 7.447]]}}, "structure_relaxed_by_dft": {"cubic_cell_side_angstrom": 14.522, "positions_angstrom": {"Ge": [[3.751, 7.035, 14.338], [2.069, 2.604, 3.218], [4.092, 11.783, 8.437], [3.5, 7.846, 2.235], [13.969, 8.264, 0.893], [13.458, 10.862, 0.85], [11.568, 5.116, 8.254], [9.405, 2.88, 13.059], [6.478, 0.97, 0.922], [2.842, 14.325, 5.773], [7.238, 5.541, 10.046], [7.822, 4.594, 2.547], [5.547, 9.226, 5.491], [0.815, 7.245, 11.994], [8.47, 3.419, 10.809], [7.508, 13.038, 4.066], [1.533, 4.805, 12.291], [7.298, 10.034, 1.107], [0.358, 5.753, 1.298], [6.139, 5.319, 4.546], [9.971, 0.506, 13.493], [13.398, 4.141, 2.738], [6.78, 8.101, 11.937], [0.553, 12.517, 7.898], [5.526, 7.575, 3.631], [6.431, 12.556, 8.931]], "Sb": [[13.972, 1.682, 5.794], [12.278, 10.501, 10.067], [0.183, 9.125, 4.219], [10.668, 9.523, 2.963], [13.797, 13.833, 12.885], [6.625, 1.447, 11.047], [10.188, 4.881, 4.808], [4.987, 1.736, 8.749], [7.071, 12.958, 11.583], [12.917, 2.301, 11.113], [4.252, 12.344, 12.306], [7.199, 3.44, 0.008], [2.589, 4.413, 9.009], [10.357, 9.048, 5.804], [9.673, 9.549, 14.24], [4.221, 5.594, 6.84], [7.928, 10.62, 5.503], [2.356, 10.26, 2.652], [4.845, 2.959, 12.732], [9.11, 2.522, 6.172], [3.78, 11.225, 4.992], [8.618, 6.784, 6.247], [1.36, 8.612, 9.637], [11.767, 4.12, 13.477], [8.168, 13.451, 0.3], [10.694, 6.406, 12.062], [11.392, 14.263, 8.175], [5.717, 1.219, 3.535]], "Se": [[11.957, 7.447, 2.242], [2.35, 4.772, 0.128], [1.928, 8.592, 13.662], [9.455, 13.176, 2.569], [8.44, 6.689, 13.389], [14.13, 1.785, 3.056], [7.571, 8.029, 2.445], [0.386, 13.697, 5.451]], "Te": [[12.206, 0.678, 0.299], [3.255, 13.919, 9.952], [12.869, 11.353, 3.467], [10.98, 3.85, 1.638], [5.766, 11.8, 2.412], [10.384, 13.902, 11.182], [3.029, 0.025, 3.045], [5.228, 8.062, 7.83], [2.393, 2.574, 5.965], [4.832, 3.879, 2.692], [12.853, 8.22, 12.853], [10.334, 2.766, 8.985], [13.471, 4.926, 10.191], [11.313, 11.806, 14.106], [0.838, 1.781, 12.479], [12.971, 4.955, 5.308], [1.297, 6.354, 7.4], [5.4, 9.543, 13.915], [0.878, 12.587, 0.325], [13.97, 0.778, 8.842], [4.197, 10.106, 10.527], [6.74, 4.132, 7.75], [1.599, 10.182, 6.583], [3.773, 5.937, 11.064], [1.761, 6.274, 3.512], [12.473, 11.724, 7.409], [8.563, 10.157, 11.66], [8.498, 11.125, 8.182], [8.572, 2.119, 3.217], [11.187, 0.554, 5.385], [0.37, 11.176, 10.779], [4.101, 0.692, 14.251], [9.468, 6.843, 9.005], [13.197, 8.216, 8.626], [6.723, 0.077, 7.282]]}}, "run_times": ["melt and quench on a learned NEP in LAMMPS, and an anneal on PET-MAD-S 1.6, 6 runs (97 to 103 atoms): 742 to 1,004 s each on 4 vCPUs (AMD EPYC, Intel Xeon).", "r²SCAN+rVV10 relaxation in VASP, 6 runs (97 to 103 atoms): 581 to 1,488 s each on 16 vCPUs (AMD EPYC, Intel Xeon).", "r²SCAN response to a field in VASP, 2 runs (97 to 103 atoms): 3,346 to 7,053 s each on 16 vCPUs (AMD EPYC, Intel Xeon).", "r²SCAN+rVV10 elastic constants in VASP, 6 runs (97 to 103 atoms): 1,036 to 1,810 s each on 16 vCPUs (AMD EPYC, Intel Xeon).", "HSE06 levels in VASP, 4 runs (97 to 103 atoms): 207 to 329 s each on 16 vCPUs (AMD EPYC).", "r²SCAN optical spectrum in VASP, 4 runs (97 to 103 atoms): 575 to 787 s each on 16 vCPUs (AMD EPYC, Intel Xeon).", "r²SCAN response to a field in VASP, with no result, 2 runs: 78 to 79 s each on 16 vCPUs (AMD EPYC, Intel Xeon).", "r²SCAN+rVV10 force constants in VASP (103 atoms): 409 s on 16 vCPUs (AMD EPYC)."]}